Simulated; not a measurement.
{"formula": "Cu2WO5", "space_group": "C2/m", "property": "lattice thermal conductivity", "of": {"temperature_K": 300}, "method": {"name": "the phonons' Boltzmann equation with three-phonon, four-phonon and isotope scattering but none by spins, and wave-like tunnelling between branches, on forces from r²SCAN", "program": "The DFT code, phono3py 4.13 and FourPhonon 1.3, with our own scripts for the force constants", "known_error": "In our test of r²SCAN near 300 K on 7 crystals with such strongly damped phonons, it was typically a factor of 1.4 from the measured value, and mostly too low. None of those was a metal or a magnet, or held hydrogen."}, "notes": ["The crystal is taken as perfectly ordered, and any mixing of its elements on one kind of site, as in a solid solution, would usually lower the conductivity, and greatly if their masses differ widely.", "The conductivity is a mean over directions, for the perfect lattice as it is at 0 K, whether or not that survives to this temperature.", "The force constants were fitted to the forces in 46 randomly displaced supercells, with Born charges found by perturbation theory with PBEsol+U, on the crystal as relaxed in that, with a U of 7 eV on Cu and 6.2 eV on W.", "The strongest bonds set the cubic forces' share, which says little of a loosely held atom.", "The carriers' medians are weighted by the heat that each mode carries, and that of the free path needn't be the product of the other two. These medians follow whichever modes still carry the heat, so more scattering can raise them.", "The carriers' speed along a direction is only its part that way, and the figures that name no direction are of the mean.", "Branches are counted from the lowest at each wavevector.", "The phonons' mesh has 490 wavevectors, and a listed mode's share of the heat is that of all its equivalent wavevectors together. The modes nearest Γ also stand for the longer waves that the mesh misses, so their shares, and those of the lowest frequencies, depend on the mesh. The four-phonon rates are sampled at random, so the lifetime and share of a mode that is scattered mostly that way can be far off.", "Tunnelling between branches is in the conductivity, and is left out of the shares of the heat and of the medians.", "The grains' walls are taken to scatter every phonon. The values by axis within one grain have the bulk crystal's tunnelling.", "An element's sites are numbered in the order in which the structure lists them.", "The heat capacity and the diffusivity too are the vibrations' alone.", "Wavevectors q are in the reciprocal axes of the conventional cell.", "The values leave out spin–orbit coupling.", "The remaining notes are on the crystal's structure and ground state.", "r²SCAN can choose the wrong magnetic order, or give one to a crystal that really has none."], "caution": "Some of these results are doubtful; see the notes after them.", "values": {"conductivity_W_per_m_K": 1.6, "conductivity_by_axis_W_per_m_K": {"a": 1.8, "b": 1.1, "c": 1.2}, "principal_conductivities_W_per_m_K": [1.1, 1.1, 2.5], "isotopically_pure_conductivity_W_per_m_K": 1.6, "conductivity_in_100_nm_grains_W_per_m_K": 1.4, "conductivity_by_axis_within_one_100_nm_grain_W_per_m_K": {"a": 1.5, "b": 1.0, "c": 1.1}, "frequency_below_which_heat_is_carried_in_100_nm_grains_cm-1": {"50%": 47, "90%": 269}, "percent_of_heat_by_the_lowest_three_branches_in_100_nm_grains": 61, "lattice_thermal_diffusivity_mm2_per_s": 0.67, "isochoric_heat_capacity_MJ_per_m3_K": 2.38, "heat_carriers": {"median_free_path_nm": 9.0, "median_speed_km_per_s": 2.2, "median_lifetime_ps": 3.5, "percent_of_heat_capacity_that_carries_half_the_heat": 0.79}, "heat_carriers_along_the_best_direction": {"median_speed_km_per_s": 2.0, "median_lifetime_ps": 3.0, "percent_of_heat_capacity_that_carries_half_the_heat": 0.66}, "heat_carriers_along_the_worst_direction": {"median_speed_km_per_s": 1.6, "median_lifetime_ps": 6.5, "percent_of_heat_capacity_that_carries_half_the_heat": 0.3}, "frequency_below_which_heat_is_carried_cm-1": {"50%": 40, "90%": 241}, "percent_of_heat_by_frequency_cm-1": {"0 to 50": 62, "50 to 100": 14, "100 to 150": 6, "150 to 200": 4, "200 to 250": 5, "250 to 300": 3, "300 to 350": 2, "over 350": 5}, "percent_of_heat_by_branch": {"1": 20, "2": 29, "3": 18, "4": 2, "5": 1, "6": 2, "7 to 48": 27}, "modes_that_carry_the_most_heat": [{"branch": 3, "at": "q = (0, 0, 1/7)", "equivalent_wavevectors": 2, "frequency_cm-1": 38, "speed_km_per_s": 6.0, "lifetime_ps": 9.3, "percent_of_heat": 3.9}, {"branch": 3, "at": "q = (1/5, 0, −1/7)", "equivalent_wavevectors": 2, "frequency_cm-1": 28, "speed_km_per_s": 3.7, "lifetime_ps": 21, "percent_of_heat": 3.7}, {"branch": 2, "at": "q = (0, 1/7, 0)", "equivalent_wavevectors": 2, "frequency_cm-1": 18, "speed_km_per_s": 2.5, "lifetime_ps": 35, "percent_of_heat": 3.0}, {"branch": 1, "at": "q = (1/5, 0, 0)", "equivalent_wavevectors": 2, "frequency_cm-1": 19, "speed_km_per_s": 2.5, "lifetime_ps": 32, "percent_of_heat": 2.6}, {"branch": 2, "at": "q = (1/5, 1/7, −1/7)", "equivalent_wavevectors": 4, "frequency_cm-1": 23, "speed_km_per_s": 2.2, "lifetime_ps": 23, "percent_of_heat": 2.5}, {"branch": 2, "at": "q = (1/5, 0, −1/7)", "equivalent_wavevectors": 2, "frequency_cm-1": 15, "speed_km_per_s": 2.5, "lifetime_ps": 28, "percent_of_heat": 2.3}, {"branch": 3, "at": "q = (1/5, 0, 0)", "equivalent_wavevectors": 2, "frequency_cm-1": 47, "speed_km_per_s": 5.6, "lifetime_ps": 5.4, "percent_of_heat": 2.1}, {"branch": 2, "at": "q = (0, 1/7, 1/7)", "equivalent_wavevectors": 4, "frequency_cm-1": 25, "speed_km_per_s": 2.4, "lifetime_ps": 16, "percent_of_heat": 2.0}], "heat_capacity_weighted_anharmonic_linewidth_percent_of_frequency": 6.3, "cubic_forces_at_classical_thermal_displacements_percent_of_harmonic": 16, "four_phonon_percent_of_heat_carrying_phonons_scattering": 29, "tunnelling_percent_of_conductivity": 28}, "structure": {"cell": {"a": 9.529, "b": 6.509, "c": 8.098, "beta": 121.18}, "sites": [["Cu", "4e", 0.25, 0.25, 0], ["Cu", "4i", 0.0577, 0, 0.198], ["W", "4i", 0.409, 0, 0.6897], ["O", "4i", 0.1545, 0, 0.0339], ["O", "4i", 0.2571, 0, 0.4402], ["O", "4i", 0.3198, 0, 0.8323], ["O", "8j", 0.0364, 0.275, 0.7511]], "relaxed_in": "r²SCAN", "starting_structure": "a calculated one from the Open Quantum Materials Database"}, "ground_state": {"method": "r²SCAN", "program": "dft", "energy_above_hull_meV_per_atom": 69, "magnetic_order": "antiferromagnetic"}, "notes_on_the_results": {"notes": ["The direction of the lowest principal value lies 15° from c.", "The forces are those of the antiferromagnetic state that was calculated, at 0 K. Its spins then have less symmetry than the crystal, so the fit averages the force constants over their domains, and misses the harmonic forces by 0.5%. Heat that the spins carry is left out, and so is their scattering of phonons. That scattering would lower the lattice's part, above all where the spins are disordered. In our test at 300 K, MnF₂, MnO and MnTe, and NiO and Fe₂O₃ with a U, came out at 0.7 to 1.4 times their measured conductivities, but Cr₂O₃ at 3.4 times.", "The conductivity would be 36% higher without four-phonon scattering, and unchanged in the relaxation-time approximation.", "Our own correction for the longest sound waves, which phono3py's mesh samples poorly, gives 11% of the conductivity.", "Tunnelling isn't calculated again for the mean values without four-phonon scattering, with one isotope of each element and in grains, but is held at 0.45 W/(m K).", "By the fitted force constants, the lowest optical mode at Γ is 51 cm⁻¹, moving the atoms mostly along b, with 64% of its kinetic energy on W and 36% on O (19% on O3 and 12% on O4); and the lowest mode of the waves that double the cell, at the zone-boundary point q = (1, 0, 0), is 20 cm⁻¹, moving the atoms mostly along b, with 62% of its kinetic energy on Cu (36% on Cu2 and 25% on Cu1), 22% on W and 16% on O. Under 40 cm⁻¹ the fit can be off by tens of cm⁻¹, and can hide a weak instability.", "At 300 K its phonons are strongly damped. Heat then also shifts their frequencies, which is left out, and can change the value by a third or more.", "A separate calculation of its harmonic spectrum, by frozen waves, found no imaginary mode at its own wavevectors.", "The remaining notes are on the crystal's structure and ground state.", "In its magnetic order, a distortion shifts atoms by up to 0.02 Å, which is averaged out in the structure that is given.", "Without a U, the gap in r²SCAN of a compound with moments on an open d shell can be several times too narrow."]}, "run_times": {"this_property": ["Drawing of randomly displaced supercells: 3 s on 4 vCPUs (AMD EPYC).", "r²SCAN single point, 50 runs (spin-polarised): from 44 s (128 atoms, 3 k-points) to 4.0 min (160 atoms, 9 k-points) on 16 vCPUs (AMD EPYC), summing to 73 min.", "PBEsol+U single point, 2 runs (32 atoms, 24 k-points, spin-polarised): 41 to 47 s each on 4 vCPUs (AMD EPYC).", "PBEsol+U single point (32 atoms, 90 k-points, spin-polarised): 37 s on 16 vCPUs (AMD EPYC).", "PBEsol+U search for the lowest filling of the orbitals (32 atoms, 8 k-points, spin-polarised, light settings): 80 s on 4 vCPUs (AMD EPYC).", "PBEsol+U relaxation (32 atoms, 24 k-points, spin-polarised, 6 steps): 43 s on 16 vCPUs (AMD EPYC).", "PBEsol+U single point with band energies, 3 runs (32 atoms, 90 k-points, spin-polarised): from 41 s (bands at 20 k-points) to 82 s (bands at 73 k-points) on 16 vCPUs (AMD EPYC), summing to 2.9 min.", "PBEsol+U DFPT permittivity and Born charges with their ground state (32 atoms, 36 k-points, 96-point k-mesh for the field's response in a reduced basis, spin-polarised): 12 min on 16 vCPUs (AMD EPYC).", "phono3py and FourPhonon, phonon Boltzmann transport with three-phonon scattering and randomly sampled four-phonon processes, after a fit of force constants to given forces (16 atoms, 490 three-phonon q-points): 7.1 min on 16 vCPUs (AMD EPYC).", "Together these used 26 vCPU-hours."]}}